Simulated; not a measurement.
{"formula": "InGa6Sn", "space_group": "Amm2", "property": "electric field gradients and quadrupole couplings", "method": {"name": "r²SCAN", "program": "dft", "known_error": "In our tests on 74 crystals, 83 quadrupole couplings of various elements lay typically 10% from the measured ones, and within 25% four times in five, though small ones can be far off."}, "notes": ["The gradients are for atoms at rest. Vzz is the tensor's principal value of largest size. A coupling is the size of eQVzz/h, for the isotope's tabulated quadrupole moment Q (Stone, IAEA, INDC(NDS)-0833, 2021). A site's number counts its element's sites in the structure's order.", "Spin–orbit coupling is left out, which can move the gradients at and beside In and Sn. In our tests it moved some heavy elements' by next to nothing, and Bi's in Bi₂Se₃ by over half.", "The remaining notes are on the crystal's structure and ground state.", "r²SCAN puts grey tin, the reference for Sn, about 0.1 eV per atom too far below white tin, the metal (against the real difference in Mehl et al., arXiv:2010.07168). So a metal's formation energy can be about 0.1 eV too high for each Sn atom, as our fit to measured intermetallics also finds, with a wide scatter. That changes its energy above the hull only where elemental Sn is a competing phase."], "caution": "Some of these results are doubtful; see the notes after them.", "structure": {"cell": {"a": 5.44, "b": 6.717, "c": 9.041}, "sites": [["In", "2a", 0, 0, 0], ["Ga", "2a", 0, 0, 0.4276], ["Ga", "2b", 0.5, 0, 0.8293], ["Ga", "4d", 0, 0.1955, 0.7125], ["Ga", "4e", 0.5, 0.303, 0.6268], ["Sn", "2b", 0.5, 0, 0.4131]], "relaxed_in": "r²SCAN", "starting_structure": "a calculated one from the Alexandria database"}, "values": {"sites": {"In": {"Vzz_1e21_V_per_m2": 4.61, "asymmetry": 0.59, "isotope": "115In", "quadrupole_coupling_size_MHz": 86.0, "highest_NQR_line_MHz": 13.9}, "Ga1": {"Vzz_1e21_V_per_m2": -5.99, "asymmetry": 0.46, "Vzz_axis": "along a (towards a neighbouring Sn)", "isotope": "69Ga", "quadrupole_coupling_size_MHz": 24.8, "highest_NQR_line_MHz": 12.8}, "Ga2": {"Vzz_1e21_V_per_m2": 1.37, "asymmetry": 0.17, "Vzz_axis": "along a", "isotope": "69Ga", "quadrupole_coupling_size_MHz": 5.65, "highest_NQR_line_MHz": 2.84}, "Ga3": {"Vzz_1e21_V_per_m2": 4.11, "asymmetry": 0.66, "Vzz_axis": "along a", "isotope": "69Ga", "quadrupole_coupling_size_MHz": 17.0, "highest_NQR_line_MHz": 9.08}, "Ga4": {"Vzz_1e21_V_per_m2": 3.69, "asymmetry": 1.0, "isotope": "69Ga", "quadrupole_coupling_size_MHz": 15.3, "highest_NQR_line_MHz": 8.81}, "Sn": {"Vzz_1e21_V_per_m2": -9.56, "asymmetry": 0.15}}}, "ground_state": {"method": "r²SCAN", "program": "dft", "energy_above_hull_meV_per_atom": 132, "magnetic_order": "none"}, "notes_on_the_results": {"notes": ["By Löwdin's projections, Ga1's p orbital along the axis of Vzz holds 0.69 electrons, and the two across it 0.58 each on average; Ga3's p orbital along the axis of Vzz holds 0.57 electrons, and the two across it 0.67 each on average; Ga4's p orbital along the axis of Vzz holds 0.59 electrons, and the two across it 0.67 each on average. These counts move charge from anions to cations, so they compare only between sites with like neighbours, and to about 0.03 electron. In our tests an imbalance of under 0.2 electron followed the gradient poorly.", "At In and Sn, a coarser mesh of k-points may change the gradient by up to a quarter, or by 0.04 × 10²¹ V/m² where it is small.", "Where the asymmetry is near 1, Vzz's sign and axis say little.", "The remaining notes are on the crystal's structure and ground state.", "The crystal's relaxation moved far from the starting structure."]}, "run_times": {"this_property": ["r²SCAN single point with electric field gradients, 2 runs (8 atoms): 18 s (1,152 k-points) and 36 s (2,304 k-points) on 16 vCPUs (AMD EPYC).", "r²SCAN single point (8 atoms, 576 k-points): 44 s on 4 vCPUs (AMD EPYC).", "Together these used 17 vCPU-minutes."]}}